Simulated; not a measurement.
{"formula": "Cu2NiTe3", "space_group": "P2_1/m", "property": "orbital make-up of the electronic states", "method": {"name": "r²SCAN+rVV10, with Löwdin's projections of the states", "program": "our DFT code", "known_error": "In our tests on 61 crystals, our DFT code and VASP agreed within 0.05 eV on a centre and 1 point on a share nine times in ten, but another choice of orbitals often changes a share by 10 to 60% of itself, and typically moves a centre by 0.1 eV, or by 0.3 for an early metal's d and 0.7 for a metal's p."}, "notes": ["Our DFT code projects the states on free atoms' orbitals, made orthogonal by Löwdin's method, and our own script averages over energy, so counts and shares are approximate.", "A shell's centre is the mean energy of the middle 80% of its filled states, over all its element's atoms, and its marks are the means around their 10% and 90% points. Its count includes its share of the bonds, so a formally empty shell has one too.", "Energies are from the Fermi level, and states are counted down to −12 eV, or −17 for Te 5s and Te 5p. A shell may have gaps between its marks, so its centre is a mean and needn't be a level. Weight in a distant band can pull a mark far out, and the centre too.", "Densities of states are of both spins, and are converged to about 5%, except beside narrow peaks and in dips. Those at the Fermi level are averaged over about 0.1 eV, so beside a steep edge they take in its tail.", "The rest of the states lies in shells that aren't named, such as most elements' outer s, or in no orbital, as between the atoms. Most metals' empty p shells aren't projected on, so their neighbours' counts and shares take in part of that weight.", "These states are calculated without spin–orbit coupling, which would split Te 5p."], "values": {"filled_shells": {"Cu 3d": {"electrons_per_atom": 9.7, "centre_eV": -3.0, "lower_mark_eV": -4.2, "upper_mark_eV": -1.7}, "Ni 3d": {"electrons_per_atom": 8.9, "centre_eV": -2.27, "lower_mark_eV": -4.1, "upper_mark_eV": -0.9}, "Te 5s": {"electrons_per_atom": 1.9, "centre_eV": -11.56, "lower_mark_eV": -12.7, "upper_mark_eV": -6.5}, "Te 5p": {"electrons_per_atom": 4.3, "centre_eV": -3.32, "lower_mark_eV": -5.7, "upper_mark_eV": -0.6}}, "states_at_the_fermi_level_per_eV_per_atom": 0.65, "mean_states_per_eV_per_atom_in_ranges_from_the_fermi_level": {"−1.5 to 0 eV": 0.82, "−0.3 to 0 eV": 0.67, "0 to 0.3 eV": 0.52, "0 to 1.5 eV": 0.44}, "shares_at_the_fermi_level_percent": {"Te 5p": 57, "Ni 3d": 23, "Cu 3d": 13, "Te 5s": 1, "the rest": 6}, "states_at_the_fermi_level_per_eV_per_atom_of_its_element": {"Cu 3d": 0.25, "Ni 3d": 0.88, "Te 5s": 0.016, "Te 5p": 0.75}}, "structure": {"cell": {"a": 7.405, "b": 3.737, "c": 9.737, "beta": 106.89}, "sites": [["Cu", "2e", 0.1065, 0.25, 0.0885], ["Cu", "2e", 0.6951, 0.25, 0.7113], ["Ni", "2e", 0.5421, 0.25, 0.4277], ["Te", "2e", 0.0669, 0.25, 0.8157], ["Te", "2e", 0.2326, 0.25, 0.4931], ["Te", "2e", 0.466, 0.25, 0.1627]], "relaxed_in": "r²SCAN+rVV10", "starting_structure": "a calculated one from the Open Quantum Materials Database"}, "ground_state": {"method": "r²SCAN+rVV10", "program": "our DFT code", "energy_above_hull_meV_per_atom": 79, "magnetic_order": "none"}, "notes_on_the_results": {"notes": ["Within 1.5 eV of the Fermi level the density of states, per eV and atom and averaged over about 0.1 eV, is highest (1.29) at −1.25 eV. Within 1.5 eV of the Fermi level it is lowest (0.10) at the upper end of that range."]}, "run_times": {"this_property": ["Our DFT code, r²SCAN+rVV10 single point with density of states (12 atoms, 200 k-points, 1,260-point k-mesh for the density of states): 47 s on 16 vCPUs (AMD EPYC)."]}}